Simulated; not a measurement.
{"formula": "Sr2BiNbO6", "space_group": "Pn-3", "property": "orbital make-up of the electronic states", "method": {"name": "r²SCAN, with Löwdin's projections of the states", "program": "our DFT code", "known_error": "In our tests on 61 crystals, our DFT code and VASP agreed within 0.05 eV on a centre and 1 point on a share nine times in ten, but another choice of orbitals often changes a share by 10 to 60% of itself, and typically moves a centre by 0.1 eV, or by 0.3 for an early metal's d and 0.7 for a metal's p."}, "notes": ["Our DFT code projects the states on free atoms' orbitals, made orthogonal by Löwdin's method, and our own script averages over energy, so counts and shares are approximate.", "A shell's centre is the mean energy of the middle 80% of its filled states, over all its element's atoms, and its marks are the means around their 10% and 90% points. Its count includes its share of the bonds, so a formally empty shell has one too.", "What a shell has below the lowest energy that is counted, as in the 2s bands of N, O and F, is left out, so its count can be short.", "Energies are from the valence-band top, and states are counted down to −12 eV, or −17 for Bi 6s. A shell may have gaps between its marks, so its centre is a mean and needn't be a level. Weight in a distant band can pull a mark far out, and the centre too.", "The shares of the highest filled and the lowest empty state are means over any states that are degenerate with them. Those within 0.3 eV can differ, since a flatter band nearby can outweigh that state.", "The rest of the states lies in shells that aren't named, such as most elements' outer s, or in no orbital, as between the atoms. Most metals' empty p shells aren't projected on, so their neighbours' counts and shares take in part of that weight.", "The empty d shell of Sr is projected on for the shares, and not for the counts.", "The d shell of Sr is wide enough to take in part of the neighbours' states, so its weight in the filled states can be too high.", "These states are calculated without spin–orbit coupling, which would split Bi 6p.", "The remaining notes are on the crystal's structure and ground state.", "With spin–orbit coupling a gap in r²SCAN is usually too narrow, so it needn't be nearer the real one than the gap without."], "caution": "The crystal's structure or ground state is in some doubt; see the notes after the results.", "structure": {"origin_choice": 2, "cell": {"a": 8.419}, "sites": [["Sr", "2a", 0.25, 0.25, 0.25], ["Sr", "6d", 0.25, 0.75, 0.75], ["Bi", "4b", 0, 0, 0], ["Nb", "4c", 0.5, 0.5, 0.5], ["O", "24h", 0.0364, 0.5449, 0.7703]], "relaxed_in": "r²SCAN", "starting_structure": "a calculated one from the Materials Project"}, "values": {"filled_shells": {"Bi 6s": {"electrons_per_atom": 1.8, "centre_eV": -8.43, "lower_mark_eV": -10.3, "upper_mark_eV": -0.6}, "Bi 6p": {"electrons_per_atom": 1.3, "centre_eV": -4.88, "lower_mark_eV": -5.8, "upper_mark_eV": -2.8}, "Nb 4d": {"electrons_per_atom": 2.6, "centre_eV": -4.65, "lower_mark_eV": -5.6, "upper_mark_eV": -3.2}, "O 2p": {"electrons_per_atom": 5.1, "centre_eV": -3.13, "lower_mark_eV": -5.2, "upper_mark_eV": -1.7}}, "shares_within_0.3_eV_of_the_valence_band_top_percent": {"O 2p": 72, "Bi 6s": 22, "Nb 4d": 1, "Sr 4d": 1, "the rest": 4}, "shares_within_0.3_eV_of_the_conduction_band_bottom_percent": {"Nb 4d": 60, "O 2p": 14, "Bi 6p": 13, "Sr 4d": 5, "the rest": 8}, "shares_of_the_highest_filled_state_percent": {"O 2p": 73, "Bi 6s": 24, "the rest": 2}, "shares_of_the_lowest_empty_state_percent": {"Nb 4d": 58, "Bi 6p": 19, "O 2p": 10, "Sr 4d": 3, "the rest": 9}}, "ground_state": {"method": "r²SCAN", "program": "our DFT code", "energy_above_hull_meV_per_atom": 78, "magnetic_order": "none"}, "notes_on_the_results": {"notes": ["The remaining notes are on the crystal's structure and ground state.", "The ground state's band edges weren't searched for again with spin–orbit coupling, so its gap with that may be too wide.", "Without spin–orbit coupling, a wide gap in r²SCAN of an oxide of Bi is typically within about 10% of the measured edge of absorption."]}, "run_times": {"this_property": ["Our DFT code, r²SCAN single point with density of states, 2 runs (40 atoms, 3×3×3 k-mesh, 7×7×7 k-mesh for the density of states): 67 to 90 s each on 16 vCPUs (Intel Xeon).", "Of these, the runs added for the analysis of the shells (methods run: r²SCAN) used 24 vCPU-minutes.", "Of these, the runs added for the analysis of the band edges (methods run: r²SCAN) used 18 vCPU-minutes.", "A calculation may also rest on runs that weren't added for it."]}}